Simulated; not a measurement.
{"formula": "Rb2La2CeS6", "space_group": "C2/m", "property": "spin–orbit splittings at the band edges", "method": {"name": "r²SCAN with spin–orbit coupling", "program": "dft", "known_error": "In our tests on 11 semiconductors with no atom heavier than tellurium, r²SCAN's split-off energies were typically 5% under the measured ones (in Carrier and Wei, arXiv:cond-mat/0403409), while its gaps are usually too narrow, and its spin splittings have had only one test against measurement (Sakano et al., arXiv:1205.3005)."}, "notes": ["The bands, and so the gap, were made self-consistent with spin–orbit coupling, with no atom moved.", "The crystal has an inversion, which with time reversal keeps every level twofold, so no band's spins are split.", "Coordinates of k are in the reciprocal axes of the conventional cell.", "The remaining notes are on the crystal's structure and ground state.", "r²SCAN leaves the 4f electron of trivalent Ce at the Fermi level, which can make an insulator a metal. A partly filled 4f shell has several states in r²SCAN, and a calculation can end in one that is up to 0.1 eV per atom above the lowest.", "The gap in r²SCAN+rVV10 is typically 20 to 30% too narrow, by our tests."], "caution": "The crystal's structure or ground state is in some doubt; see the notes after the results.", "values": {"r²SCAN_gap_without_the_coupling_eV": 1.45, "r²SCAN_gap_with_the_coupling_eV": 1.37, "valence_top_at": "zone-boundary point k = (0, 1, 0)", "conduction_bottom_at": "Γ", "valence_spin_splitting_meV": 0, "valence_spin_splitting_coefficient_α_eV_Å": 0, "conduction_spin_splitting_meV": 0, "conduction_spin_splitting_coefficient_α_eV_Å": 0}, "structure": {"cell": {"a": 7.33, "b": 12.587, "c": 8.052, "beta": 107.76}, "sites": [["Rb", "4g", 0, 0.1699, 0], ["La", "4h", 0, 0.3345, 0.5], ["Ce", "2c", 0, 0, 0.5], ["S", "4i", 0.2489, 0, 0.308], ["S", "8j", 0.2225, 0.1607, 0.6916]], "relaxed_in": "r²SCAN+rVV10", "starting_structure": "a calculated one from the Alexandria database"}, "ground_state": {"method": "r²SCAN+rVV10", "program": "dft", "energy_above_hull_meV_per_atom": 54, "magnetic_order": "none"}, "notes_on_the_results": {"notes": ["Without the coupling, the conduction edge at the zone-boundary point k = (0.5, 0.5, −0.5) has three levels within 200 meV. With it, the second pair of levels there lies 161 meV higher than the first, and the third 247 meV higher. The closest fit to one threefold level has a split-off energy of 122 meV. That doesn't count as a value, since they may be unrelated f levels of Ce or La.", "Without the coupling, the valence edge isn't a threefold level that lies clear of the other bands, so it gets no split-off energy.", "The remaining notes are on the crystal's structure and ground state.", "Its Ce comes out tetravalent, with no moment, which is doubtful in a compound without N, O, F or Cl: in our tests Ce was trivalent in all 30 such compounds that had a gap and a measured structure, though most of their formulas ask for that. So the real crystal, if it exists, may have moments on Ce, and then a narrower gap or none, whatever the method's usual error."]}, "run_times": {"this_property": ["r²SCAN single point, 2 runs (11 atoms): 7 s (24 k-points) and 17 s (5×5×5 k-mesh) on 4 vCPUs (AMD EPYC).", "r²SCAN single point with band energies (11 atoms, 24 k-points, bands at 78 k-points): 14 s on 16 vCPUs (AMD EPYC).", "r²SCAN single point with band energies (11 atoms, 24 k-points, bands at 45 k-points): 27 s on 4 vCPUs (AMD EPYC).", "r²SCAN+SOC single point with band energies (11 atoms, 24 k-points, with a search for the band edges over many further k-points): 18 s on 16 vCPUs (Intel Xeon).", "Together these used 12 vCPU-minutes."]}}